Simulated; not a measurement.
{"formula": "ZnS", "space_group": "P6_3mc", "property": "quasiparticle band gap", "method": {"name": "G₀W₀ from r²SCAN, without phonons or spin–orbit coupling, but for the values that name the coupling", "program": "dft", "known_error": "In our tests on 44 semiconductors without heavy atoms, none an oxide, G₀W₀ from r²SCAN missed the measured band gap by 0.15 eV on average, and was more often too wide."}, "notes": ["For the gap with spin–orbit coupling, each band edge is moved as the coupling moves it in r²SCAN.", "Excitons absorb light below this gap: by some tens of meV in a covalent semiconductor, by up to several tenths of an eV in an oxide, and by 1 to 4 eV where molecular ions or separate groups, such as NO₂⁻ or VO₄³⁻, hold them.", "The DFT code gives the quasiparticle levels, and our own scripts extrapolate them in plane waves and k-points and interpolate them onto a denser mesh of k-points.", "Coordinates of k are in the reciprocal axes of the conventional cell."], "caution": "Some of these results are doubtful; see the notes after them.", "structure": {"cell": {"a": 3.811, "c": 49.799}, "sites": [["Zn", "2a", 0, 0, 0], ["Zn", "2a", 0, 0, 0.1252], ["Zn", "2a", 0, 0, 0.3126], ["Zn", "2b", "1/3", "2/3", 0.0626], ["Zn", "2b", "1/3", "2/3", 0.2501], ["Zn", "2b", "1/3", "2/3", 0.4375], ["Zn", "2b", "1/3", "2/3", 0.6876], ["Zn", "2b", "1/3", "2/3", 0.875], ["S", "2a", 0, 0, 0.0469], ["S", "2a", 0, 0, 0.172], ["S", "2a", 0, 0, 0.3594], ["S", "2b", "1/3", "2/3", 0.1095], ["S", "2b", "1/3", "2/3", 0.297], ["S", "2b", "1/3", "2/3", 0.4844], ["S", "2b", "1/3", "2/3", 0.7345], ["S", "2b", "1/3", "2/3", 0.9219]], "relaxed_in": "r²SCAN", "starting_structure": "a measured one from the Crystallography Open Database"}, "values": {"band_gap_eV": 3.66, "gap_type": "direct, or nearly so", "valence_top_at": "Γ", "conduction_bottom_at": "Γ", "least_direct_gap_eV": 3.66, "numerical_error_eV": 0.12, "quasiparticle_weight_at_valence_top": 0.78, "quasiparticle_weight_at_conduction_bottom": 0.82, "gap_between_the_same_states_in_r²SCAN_eV": 2.72, "gap_between_the_same_states_with_bare_exchange_eV": 9.9, "band_gap_with_spin_orbit_eV": 3.64, "least_direct_gap_with_spin_orbit_eV": 3.64}, "measured": ["Measured on ZnS (β (cubic)): band gap 3.6 eV (direct).", "Measured on ZnS (β, F-43m): band gap 3.66 eV.", "Measured on ZnS (zinc blende, F-43m): band gap 3.7 eV.", "Measured on ZnS (sphalerite, F-43m): band gap 3.6 eV (at Γ).", "Measured on ZnS (phase not stated): band gap 3.66 eV (300 K, direct).", "Measured on ZnS (sphalerite, F-43m): band gap 3.6 eV."], "ground_state": {"method": "r²SCAN", "program": "dft", "energy_above_hull_meV_per_atom": 0, "band_gap_eV": 2.71, "magnetic_order": "none"}, "notes_on_the_results": {"notes": ["Other k-points, in another valley or along a flat band, lie so near an edge in energy that whether the gap is direct is too close to tell. Taken at face value, the valence band is 0.11 eV lower at a point near k = (0.09, 0.09, 0) than at Γ.", "On 50 k-points, with the screening and the empty bands cut off at 100 eV, G₀W₀'s gap is an unconverged 3.62 eV. Extrapolating the mesh, from 16 and 50 points, changes that by +0.03 eV. Extrapolating the basis, by runs with harder PAW files and cutoffs of up to 260 eV on a coarser mesh, and by a remainder that is fitted to higher cutoffs in small cells, changes it by +0.01 eV. An edge lies between the mesh's points, where the correction is interpolated. The numerical error is about ±0.12 eV, mostly from interpolating between the mesh's k-points.", "Spin–orbit coupling changes r²SCAN's gap by under 0.02 eV."]}, "run_times": {"this_property": ["G₀W₀@r²SCAN quasiparticle energies with their ground state, 3 runs (32 atoms): from 61 s (4 k-points, 1,566 bands, 100 eV screening cutoff) to 3.0 min (9 k-points, 1,566 bands, 100 eV screening cutoff) on 16 vCPUs (Intel Xeon), summing to 5.4 min.", "G₀W₀@r²SCAN quasiparticle energies with their ground state, 4 runs (32 atoms): from 1.9 min (4 k-points, 3,222 bands, 165 eV screening cutoff) to 19 min (50 k-points, 1,566 bands, 100 eV screening cutoff) on 60 vCPUs (Intel Xeon), summing to 33 min.", "r²SCAN single point with band energies (32 atoms, 36 k-points, bands at 4 k-points): 31 s on 4 vCPUs (Intel Xeon).", "r²SCAN single point with band energies (32 atoms, 36 k-points, bands at 8 k-points): 7 s on 16 vCPUs (AMD EPYC).", "r²SCAN+SOC single point with band energies (32 atoms, 36 k-points, with a search for the band edges over many further k-points): 77 s on 16 vCPUs (Intel Xeon).", "Together these used 35 vCPU-hours."]}}